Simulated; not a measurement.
{"formula": "Al2O3", "space_group": "C2/c", "property": "refractive index and optical absorption", "method": {"name": "r²SCAN by independent particles, moved to HSE06's gap, without excitons, local fields, phonons or spin–orbit coupling", "program": "dft", "known_error": "In our tests on 54 crystals with direct gaps over 1.2 eV, it missed the refractive index measured below the gap by 3% on average, while Abbe numbers were about a quarter too high, and absorption near the edge was often only half the measured."}, "notes": ["The onsets share the error of HSE06's gap. In our tests on 19 crystals other than halides to which it gave over 6 eV, HSE06 missed the measured gap, mostly an edge of absorption, by 0.65 eV on average, and was usually too narrow.", "The remaining notes are on the crystal's structure and ground state.", "The gap in r²SCAN is typically 20 to 30% too narrow, by our tests."], "structure": {"cell": {"a": 8.741, "b": 5.706, "c": 5.091, "beta": 114.39}, "sites": [["Al", "8f", 0.1652, 0.0909, 0.0797], ["O", "4e", 0, 0.0413, 0.25], ["O", "8f", 0.2141, 0.3906, 0.1508]], "relaxed_in": "r²SCAN", "starting_structure": "a calculated one from the Materials Project"}, "values": {"refractive_index_at_long_wavelengths": 1.58, "electronic_permittivity": 2.49, "refractive_index_at_589_nm": 1.59, "refractive_index_at_589_nm_by_polarisation": {"nearly perpendicular to the bc plane": 1.58, "along b": 1.58, "at 9° from c": 1.6}, "birefringence_at_long_wavelengths": 0.026, "birefringence_at_589_nm": 0.026, "abbe_number": 76, "onset_of_direct_absorption_at_1_per_μm_eV": 6.69, "onset_above_band_gap_eV": 0.15, "onset_of_direct_absorption_at_10_per_μm_eV": 8.15, "direct_absorption_at_589_nm_per_μm": 0, "efficiency_of_an_ideal_solar_cell_0.5_μm_thick_by_direct_absorption_percent": 0.0}, "measured": ["Measured on Al2O3 (phase not stated): electronic permittivity 3.1 (square of refractive index).", "Measured on Al2O3 (phase not stated): electronic permittivity 3.1 (from n squared).", "Measured on Al2O3 (sapphire, R-3c): refractive index 1.76 (birefringent).", "Measured on Al2O3 (corundum, R-3c): refractive index 1.768 (at 589.3 nm, in the basal plane, 293 K).", "Measured on Al2O3 (phase not stated): refractive index 1.7 (powder, filler pigment).", "Measured on Al2O3 (sapphire, R-3c): refractive index 1.76 (single crystal, at 1000 nm, in the basal plane).", "Measured on Al2O3 (phase not stated): refractive index 1.76 (at 500 nm, bulk).", "Measured on Al2O3 (corundum, R-3c): size of the birefringence 0.008 (single crystal, visible).", "Measured on Al2O3 (corundum, R-3c): size of the birefringence 0.0082 (at 589 nm).", "Measured on Al2O3 (sapphire, R-3c): size of the birefringence 0.008 (single crystal, at 1053 nm)."], "ground_state": {"method": "r²SCAN", "program": "dft", "energy_above_hull_meV_per_atom": 141, "magnetic_order": "none"}, "notes_on_the_results": {"notes": ["Every transition is moved up by 1.12 eV, which makes the least direct gap 6.55 eV, as in HSE06. That is also its band gap, to within 0.02 eV.", "The transition across r²SCAN's least direct gap, at Γ, is weak: its Kane energy 2|p|²/m is 0.15 eV, as a mean over polarisations. The first transition at that point whose mean Kane energy is 1 eV or more lies 0.10 eV higher.", "Some polarisation reaches 1 per μm at 6.65 eV, and at 7.53 eV all of them do, a spread of 0.87 eV. The first polarisation lies at 24° from a and the last at 44° from c, 85° apart.", "The remaining notes are on the crystal's structure and ground state.", "The crystal lies 141 meV per atom above another structure of this formula, a measured one (COD 2300448) in space group R-3c."]}, "run_times": {"this_property": ["HSE06 single point with band energies (10 atoms, 48 k-points, bands at 3 k-points): 10 s on 16 vCPUs (Intel Xeon).", "r²SCAN single point with independent-particle optics (10 atoms, 150 k-points, 52 bands, k·p interpolation between the k-points): 32 s on 4 vCPUs (Intel Xeon).", "r²SCAN single point with independent-particle optics (10 atoms, 150 k-points, 1 k-point for the optics, 19 empty bands): 9 s on 4 vCPUs (Intel Xeon).", "Together these used 5.4 vCPU-minutes."]}}